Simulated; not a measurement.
{"formula": "SrZnMn(PO4)2", "space_group": "P-1", "property": "dielectric response", "method": {"name": "r²SCAN+U (U = 1.7 eV on Mn) finite displacements for the vibrations and the Born charges, by forces and Berry phases, and HSE06 perturbation theory for the electronic permittivity, at 0 K, in its magnetic order", "program": "dft", "known_error": "In our tests of this method on magnetic insulators in which HSE06 gave a value, most of them with a U, the electronic permittivity was typically 5% from the measured one (12 crystals, whose mean errors reached 10%), and the static one typically 7% (15, many measured at room temperature, whose mean errors reached 21%)."}, "notes": ["Perturbation theory here doesn't take r²SCAN with spin, so the electronic permittivity is HSE06's, on the same structure.", "The indices and the reflectance, at normal incidence, hold well below the gap and above the vibrations, and the polarisability is by Clausius and Mossotti's relation. A single permittivity is a mean over directions, and the single index and the reflectance follow from the mean electronic permittivity. The principal indices are listed lowest first, and the birefringence is their spread.", "Tensors have x along a and y in the plane of a and b, and a Born tensor is that of the atom at its site's listed position, with a row for each direction of the field. An element's sites are numbered in the structure's order.", "The listed frequencies are harmonic, at Γ and transverse, with each degenerate set given once. Stability away from Γ wasn't calculated.", "The remaining notes are on the crystal's structure and ground state.", "In our tests on oxides of divalent Mn or Ni, the gap in r²SCAN with a U was mostly too narrow, by up to 1.8 eV.", "r²SCAN+U can choose the wrong magnetic order, or give one to a crystal that really has none."], "values": {"static_permittivity": 9.05, "electronic_permittivity": 2.85, "ionic_permittivity": 6.2, "refractive_index": 1.69, "principal_refractive_indices": [1.675, 1.682, 1.711], "birefringence": 0.036, "reflectance_below_the_gap": 0.066, "electronic_polarisability_Å3_per_formula_unit": 14.5, "static_permittivity_tensor": [[9.8, -0.29, -0.61], [-0.29, 8.8, -0.06], [-0.61, -0.06, 8.55]], "electronic_permittivity_tensor": [[2.91, 0.02, 0.04], [0.02, 2.82, 0], [0.04, 0, 2.84]], "born_charges_e": [{"site": "Sr", "mean": 2.64, "tensor": [[2.44, 0.13, -0.02], [0.13, 2.63, 0.14], [0.06, 0.03, 2.86]]}, {"site": "Zn", "mean": 2.21, "tensor": [[2.39, -0.08, 0.17], [-0.06, 2.28, 0.1], [-0.03, 0.07, 1.97]]}, {"site": "Mn", "mean": 2.33, "tensor": [[2.46, 0.04, 0.1], [0.11, 2.25, -0.27], [0.15, -0.02, 2.27]]}, {"site": "P1", "mean": 3.39, "tensor": [[3.66, 0.19, 0.12], [-0.03, 3.05, -0.07], [0.11, 0.01, 3.46]]}, {"site": "P2", "mean": 3.46, "tensor": [[3.59, -0.04, -0.19], [-0.04, 3.62, 0.13], [0.09, -0.16, 3.16]]}, {"site": "O1", "mean": -1.76, "tensor": [[-1.6, -0.1, -0.16], [-0.14, -1.78, -0.5], [-0.11, -0.55, -1.89]]}, {"site": "O2", "mean": -1.79, "tensor": [[-2.03, 0.34, -0.08], [0.44, -2.07, 0.07], [-0.06, 0.03, -1.29]]}, {"site": "O3", "mean": -1.73, "tensor": [[-1.65, 0.19, -0.45], [0.17, -1.67, 0.22], [-0.52, 0.37, -1.87]]}, {"site": "O4", "mean": -1.68, "tensor": [[-1.39, -0.06, -0.17], [-0.03, -1.35, 0.44], [-0.16, 0.42, -2.31]]}, {"site": "O5", "mean": -1.77, "tensor": [[-1.21, -0.11, 0.07], [-0.11, -2.62, 0.14], [0.01, 0.09, -1.47]]}, {"site": "O6", "mean": -1.75, "tensor": [[-2.64, -0.35, -0.04], [-0.41, -1.29, -0.23], [-0.13, -0.14, -1.33]]}, {"site": "O7", "mean": -1.77, "tensor": [[-1.77, 0.15, 0.23], [0.21, -1.48, -0.55], [0.25, -0.44, -2.04]]}, {"site": "O8", "mean": -1.78, "tensor": [[-2.25, -0.29, 0.42], [-0.25, -1.57, 0.36], [0.35, 0.29, -1.52]]}], "infrared_active_frequencies_cm-1": [90, 107, 117, 124, 140, 147, 154, 177, 196, 206, 215, 229, 244, 265, 281, 289, 302, 324, 418, 444, 481, 492, 539, 546, 561, 584, 598, 616, 913, 916, 953, 974, 985, 1056, 1093, 1116], "permittivity_that_each_adds": [0.43, 0.31, 0.07, 0.38, 0.85, 0.07, 0.76, 0.16, 1.02, 0.14, 0.07, 0.28, 0.13, 0.18, 0.14, 0.21, 0.02, 0.08, 0.0, 0.01, 0.02, 0.01, 0.05, 0.08, 0.02, 0.08, 0.08, 0.01, 0.1, 0.03, 0.06, 0.04, 0.09, 0.07, 0.1, 0.05], "other_optical_frequencies_cm-1": [71, 97, 103, 111, 120, 129, 132, 134, 153, 162, 166, 197, 203, 219, 242, 256, 271, 281, 295, 301, 309, 425, 435, 452, 480, 548, 559, 568, 595, 600, 616, 904, 931, 938, 984, 998, 1049, 1110, 1161], "highest_polar_longitudinal_frequency_cm-1": 1184}, "structure": {"cell": {"a": 5.463, "b": 6.906, "c": 9.427, "alpha": 110.5, "beta": 102.04, "gamma": 97.72}, "sites": [["Sr", "2i", 0.2395, 0.2988, 0.047], ["Zn", "2i", 0.0059, 0.1202, 0.3583], ["Mn", "2i", 0.3731, 0.6665, 0.4415], ["P", "2i", 0.164, 0.4831, 0.7021], ["P", "2i", 0.3909, 0.9176, 0.2236], ["O", "2i", 0.016, 0.2527, 0.5841], ["O", "2i", 0.0422, 0.3811, 0.3063], ["O", "2i", 0.2044, 0.9493, 0.0936], ["O", "2i", 0.2627, 0.5025, 0.8695], ["O", "2i", 0.3234, 0.6935, 0.22], ["O", "2i", 0.3289, 0.0311, 0.7839], ["O", "2i", 0.3582, 0.0732, 0.3836], ["O", "2i", 0.3867, 0.5554, 0.6405]], "relaxed_in": "r²SCAN+U (U = 1.7 eV on Mn)", "starting_structure": "a calculated one from the Materials Project"}, "ground_state": {"method": "r²SCAN+U", "program": "dft", "energy_above_hull_meV_per_atom": 14, "magnetic_order": "antiferromagnetic"}, "notes_on_the_results": {"notes": ["Of the 6.20 that the ions add to the mean permittivity, 1.02 comes from the vibration at 196 cm⁻¹ (kinetic energy 39% O, 21% Zn, 20% Mn and 15% P), 0.85 from that at 140 cm⁻¹ (41% O, 23% Sr, 20% Zn and 10% P) and 0.76 from that at 154 cm⁻¹ (48% Sr, 23% O and 22% Zn). The lowest vibration that adds 0.1 or more is at 90 cm⁻¹ (56% Sr, 18% O, 12% Zn and 11% Mn), and adds 0.43. The polar vibrations' mean frequency, weighted by what each adds and taken over inverse squares, is 160 cm⁻¹.", "The lowest optical vibration's kinetic energy is 60% Sr and 23% O, and the highest one's 57% O and 43% P.", "The structure's symmetry forbids piezoelectricity.", "For comparison, the crystal was relaxed again and calculated wholly in PBEsol, with a U of 3.9 eV on Mn. Its volume there is 0.4% smaller. Its gap on the k-mesh is then 3.53 eV. That gives a mean electronic permittivity of 3.16 and a static one of 9.80, with the lowest vibration at 69 cm⁻¹. That relaxation, and any run in PBEsol with phonons or Berry phases, count in this record's times, but not in its values."]}, "run_times": {"this_property": ["r²SCAN+U finite-difference Γ-point phonons with their ground state (52 atoms, 16 k-points, spin-polarised): 52 min on 16 vCPUs (Intel Xeon).", "r²SCAN+U single point with Berry-phase polarisation, 79 runs (52 atoms, 36 k-points, spin-polarised): 36 s to 3.0 min each on 16 vCPUs, summing to 1.8 h.", "HSE06 single point (52 atoms, 6 k-points, spin-polarised): 70 s on 16 vCPUs (Intel Xeon).", "HSE06 DFPT permittivity and Born charges with their ground state (52 atoms, 6 k-points, further k-points of its own for the field's response, spin-polarised): 15 min on 32 vCPUs (Intel Xeon).", "PBEsol+U single point, 2 runs (52 atoms, spin-polarised): 36 s (16 k-points) and 2.3 min (72 k-points) on 4 vCPUs.", "PBEsol+U relaxation (52 atoms, 16 k-points, spin-polarised, 6 steps): 78 s on 4 vCPUs (Intel Xeon Platinum 8375C).", "PBEsol+U single point with band energies (52 atoms, 72 k-points, bands at 77 k-points, spin-polarised): 6 s on one H100 GPU.", "PBEsol+U single point with band energies (52 atoms, 72 k-points, bands at 29 k-points, spin-polarised): 63 s on 16 vCPUs (AMD EPYC).", "PBEsol+U DFPT Γ-point phonons, permittivity and Born charges with their ground state (52 atoms, 16 k-points, further k-points of its own for the field's response, spin-polarised): 6.1 min on 16 vCPUs (AMD EPYC).", "Together these used 52 vCPU-hours and 6 s of an H100."]}}